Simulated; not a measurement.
{"formula": "Fe2SnSb2", "space_group": "C2/c", "property": "band gap", "method": {"name": "HSE06, without phonons or spin–orbit coupling", "program": "dft", "known_error": "In our tests HSE06 closed several narrow gaps, of up to 0.3 eV, and an optical one of 0.75 eV. A zero can also be false where the real crystal has a lower symmetry."}, "notes": ["The run keeps the crystal's symmetry, so it could miss a gap that needs orbitals or charges to order.", "The remaining notes are on the crystal's structure and ground state.", "r²SCAN puts the magnetic metals Cr, Fe and Co too low in energy beside many of their compounds, so one that has been made can seem unstable, most of all where that element is among its competing phases.", "r²SCAN can give a metal moments that are too large, or that the real one lacks, and can choose the wrong order."], "values": {"band_gap_eV": 0.0}, "structure": {"cell": {"a": 11.45, "b": 6.902, "c": 6.56, "beta": 125.78}, "sites": [["Fe", "8f", 0.0794, 0.2431, 0.4798], ["Sn", "4e", 0, 0.5947, 0.25], ["Sb", "8f", 0.1742, 0.0828, 0.236]], "relaxed_in": "r²SCAN", "starting_structure": "a calculated one from the Alexandria database"}, "ground_state": {"method": "r²SCAN", "program": "dft", "energy_above_hull_meV_per_atom": 175, "band_gap_eV": 0.0, "band_gap_with_spin_orbit_eV": 0.0, "magnetic_order": "antiferromagnetic"}, "run_times": {"this_property": ["HSE06 single point with band energies (10 atoms, 4×4×4 k-mesh, bands at 8 k-points, spin-polarised): 2.5 min on 16 vCPUs (Intel Xeon).", "HSE06 single point (10 atoms, 4×4×4 k-mesh, spin-polarised): 63 s on 16 vCPUs (AMD EPYC).", "Together these used 56 vCPU-minutes."]}}